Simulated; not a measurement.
{"formula": "BaCdPF", "space_group": "P4/nmm", "property": "spin–orbit splittings at the band edges", "method": {"name": "r²SCAN with spin–orbit coupling", "program": "dft", "known_error": "In our tests on 11 semiconductors with no atom heavier than tellurium, r²SCAN's split-off energies were typically 5% under the measured ones (in Carrier and Wei, arXiv:cond-mat/0403409), while its gaps are usually too narrow, and its spin splittings have had only one test against measurement (Sakano et al., arXiv:1205.3005)."}, "notes": ["The bands, and so the gap, were made self-consistent with spin–orbit coupling, with no atom moved.", "The crystal has an inversion, which with time reversal keeps every level twofold, so no band's spins are split.", "The remaining notes are on the crystal's structure and ground state.", "The gap in r²SCAN is typically 20 to 30% too narrow, by our tests."], "structure": {"origin_choice": 2, "cell": {"a": 4.347, "c": 9.529}, "sites": [["Ba", "2c", 0.25, 0.25, 0.3419], ["Cd", "2a", 0.75, 0.25, 0], ["P", "2c", 0.25, 0.25, 0.831], ["F", "2b", 0.75, 0.25, 0.5]], "relaxed_in": "r²SCAN", "starting_structure": "a calculated one from the Materials Project"}, "values": {"r²SCAN_gap_without_the_coupling_eV": 1.46, "r²SCAN_gap_with_the_coupling_eV": 1.44, "valence_top_at": "Γ", "conduction_bottom_at": "Γ", "valence_spin_splitting_meV": 0, "valence_spin_splitting_coefficient_α_eV_Å": 0, "conduction_spin_splitting_meV": 0, "conduction_spin_splitting_coefficient_α_eV_Å": 0}, "ground_state": {"method": "r²SCAN", "program": "dft", "energy_above_hull_meV_per_atom": 0, "magnetic_order": "none"}, "notes_on_the_results": {"notes": ["Without the coupling, neither edge is a threefold level that lies clear of the other bands, so no split-off energy is given."]}, "run_times": {"this_property": ["r²SCAN+SOC single point with band energies (8 atoms, 64 k-points, with a search for the band edges over many further k-points): 11 s on 16 vCPUs (AMD EPYC)."]}}